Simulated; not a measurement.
{"material": "amorphous Sc₀.₈Nd₀.₂O₁.₂₉N₀.₁₄ on 4H-SiC", "family": "amorphous insulators on GaN and silicon carbide", "design": {"channel": "4H-SiC", "host": "Sc", "guest": "Nd", "share": 0.2, "nitrogen": 0.1}, "what": "one cell of amorphous Sc₀.₈Nd₀.₂O₁.₂₉N₀.₁₄", "formula": "Nd9Sc35N6O57", "method": "Quenched from the melt with the learned potential PET-MAD, which also gave the vibrations, and relaxed with its cell in r²SCAN (our DFT code). The gap with vibrations is from one snapshot, so its difference from the gap at rest is noisy. A gap is at Γ. It passes over one filled level for every 20 anions, and up to as many empty ones that are spread over fewer than ten atoms. The optical permittivity is from r²SCAN in VASP.", "check_against_measurements": {"summary": "Barriers for holes were compared with 18 photoemission values from three groups, mostly of simple oxides on GaN. A change of insulator within one group's values was 0.63 eV off, against 1.03 eV for predicting no change, but among the metal oxides alone it was hardly better than predicting no change. Barriers for electrons failed the same check (1.6 eV off, no better than no change), and oxynitrides, the interface's own dipole and the other properties are unchecked.", "properties": {"barrier for holes": {"bar": "missed, with an error in a change of 0.63 eV, where 0.5 was allowed and predicting no change gives 1.03", "least_change_taken_as_resolved": "0.65 eV"}}, "failed": {"barrier for electrons": "an error in a change of 1.63 eV, against a bar of 0.50 and 1.60 for predicting no change"}}, "known_limit": "Against 12 measured cases on GaN and SiC, ten of this method's conduction edges were within about 0.8 eV, as often high as low. MgO's was about 3 eV too low, and that of an oxide of Al and Ti 1.5 eV too high. So a change in the barrier for electrons between insulators was no better than predicting none. Where our DFT code holds a lanthanide's 4f shell in the core, it uses pslibrary's PAW files with an added f projector. That projector was set by agreement with VASP, so a repeat in VASP isn't wholly independent.", "caveats": ["The learned potential treated Nd as La. DFT has Nd with its 4f shell in the core, so the edges leave out any 4f levels.", "By our own rule, a cell is partly crystallised if its cations' strongest Bragg peak is over half a perfect crystal's. Glassy ones have 0.15 to 0.4 of it, and some lie between.", "The hybrid's gaps of these glasses can miss those of real films by about 2 eV either way. Silica's is 9.9 eV against a measured 8.9 (Afanas'ev and Stesmans, 2000), and MgO's barriers on GaN are 2.3 eV for holes and 0.1 for electrons, against a measured 1.2 and 2.8 (Supardan and colleagues, 2019)."], "quench_ps": 14.1, "partly_crystallised": false, "gap_ev": {"r2scan": 3.415, "hse06": 4.347, "dielectric_dependent_pbe0": 4.816, "dielectric_dependent_pbe0_with_vibrations": 4.695}, "cations": {"Nd": {"anions_around": 6.778, "median_bond_angstrom": 2.412}, "Sc": {"anions_around": 5.657, "median_bond_angstrom": 2.121}}, "largest_force_left_ev_angstrom": 0.05, "structure_from_learned_potential": {"lattice_angstrom": [[11.291, 0.0, 0.0], [0.0, 11.291, 0.0], [0.0, 0.0, 11.291]], "sites_fractional": [["O", 0.5888, 0.3759, 0.3925], ["Sc", 0.3746, 0.1857, 0.9579], ["O", 0.8917, 0.4994, 0.0058], ["O", 0.4961, 0.8139, 0.1281], ["N", 0.3225, 0.0795, 0.5629], ["O", 0.5278, 0.2795, 0.9222], ["Sc", 0.9075, 0.6019, 0.8565], ["Sc", 0.715, 0.4972, 0.3236], ["Sc", 0.5027, 0.7692, 0.5541], ["Sc", 0.1995, 0.2613, 0.1722], ["Sc", 0.234, 0.2128, 0.6644], ["Nd", 0.9932, 0.4801, 0.5898], ["Sc", 0.5247, 0.4035, 0.0653], ["N", 0.1442, 0.4138, 0.2821], ["O", 0.9982, 0.7704, 0.899], ["O", 0.5484, 0.1054, 0.445], ["Sc", 0.1493, 0.6985, 0.9654], ["O", 0.6797, 0.4353, 0.1457], ["O", 0.2973, 0.6908, 0.2738], ["Sc", 0.9365, 0.0373, 0.1577], ["O", 0.2613, 0.937, 0.2882], ["O", 0.3424, 0.345, 0.0684], ["Sc", 0.2451, 0.4371, 0.9338], ["Nd", 0.1105, 0.963, 0.4291], ["O", 0.9357, 0.0689, 0.4596], ["O", 0.87, 0.4452, 0.7611], ["O", 0.5996, 0.6216, 0.4474], ["Sc", 0.771, 0.6756, 0.5472], ["N", 0.7144, 0.6563, 0.2246], ["Sc", 0.4585, 0.3561, 0.7557], ["Sc", 0.7006, 0.9004, 0.7236], ["Sc", 0.4453, 0.6676, 0.0275], ["O", 0.7108, 0.0336, 0.6127], ["Sc", 0.7487, 0.2748, 0.1656], ["O", 0.3731, 0.5068, 0.8185], ["O", 0.8101, 0.8959, 0.1226], ["O", 0.5961, 0.4617, 0.6782], ["O", 0.78, 0.209, 0.0101], ["Sc", 0.5481, 0.6127, 0.7863], ["O", 0.2996, 0.2837, 0.8246], ["Sc", 0.2721, 0.6241, 0.7252], ["N", 0.6644, 0.9709, 0.8889], ["Sc", 0.7375, 0.3416, 0.6741], ["Sc", 0.2488, 0.6754, 0.4501], ["O", 0.5831, 0.224, 0.7109], ["O", 0.0585, 0.657, 0.1379], ["Sc", 0.4987, 0.2236, 0.3186], ["O", 0.1029, 0.3627, 0.0387], ["Nd", 0.9425, 0.3022, 0.9117], ["O", 0.172, 0.5833, 0.588], ["O", 0.9585, 0.024, 0.9823], ["Nd", 0.9258, 0.0975, 0.6607], ["O", 0.463, 0.0422, 0.246], ["O", 0.0979, 0.7537, 0.3925], ["Sc", 0.256, 0.3608, 0.4335], ["N", 0.3296, 0.825, 0.5148], ["O", 0.0812, 0.176, 0.7792], ["O", 0.3491, 0.5108, 0.4075], ["O", 0.8753, 0.3925, 0.2475], ["O", 0.4275, 0.6249, 0.6276], ["O", 0.5763, 0.2316, 0.1627], ["Sc", 0.0238, 0.8018, 0.7185], ["O", 0.6501, 0.7319, 0.6723], ["O", 0.1228, 0.5521, 0.8496], ["O", 0.2218, 0.8477, 0.0497], ["O", 0.7773, 0.7032, 0.9191], ["O", 0.0549, 0.1616, 0.2216], ["Sc", 0.5496, 0.7079, 0.275], ["Sc", 0.1638, 0.7896, 0.2182], ["Sc", 0.2918, 0.9281, 0.6589], ["Sc", 0.3436, 0.9705, 0.1336], ["O", 0.3752, 0.3412, 0.5919], ["O", 0.1008, 0.9471, 0.6447], ["Nd", 0.7324, 0.9995, 0.4181], ["Sc", 0.0177, 0.4754, 0.1551], ["O", 0.8563, 0.3049, 0.5543], ["Nd", 0.6271, 0.9973, 0.1233], ["O", 0.2028, 0.7815, 0.7856], ["Nd", 0.8944, 0.7423, 0.2772], ["O", 0.4504, 0.7501, 0.8647], ["O", 0.0192, 0.9093, 0.2418], ["O", 0.5019, 0.9232, 0.6783], ["Nd", 0.1408, 0.0012, 0.9049], ["Sc", 0.7251, 0.5842, 0.052], ["O", 0.9189, 0.6641, 0.671], ["Sc", 0.8452, 0.8749, 0.9445], ["O", 0.8784, 0.9083, 0.7547], ["N", 0.5704, 0.5519, 0.9584], ["Sc", 0.4032, 0.9708, 0.4024], ["O", 0.1249, 0.2934, 0.5409], ["O", 0.3311, 0.0314, 0.8178], ["O", 0.4736, 0.5562, 0.1816], ["O", 0.7965, 0.1211, 0.2516], ["Sc", 0.3039, 0.5253, 0.222], ["O", 0.8185, 0.8151, 0.4596], ["O", 0.2782, 0.5868, 0.0383], ["O", 0.2446, 0.1098, 0.0595], ["Sc", 0.5101, 0.098, 0.6126], ["Sc", 0.4965, 0.482, 0.5117], ["Nd", 0.9692, 0.2631, 0.3758], ["O", 0.5508, 0.8558, 0.396], ["O", 0.8045, 0.2156, 0.7813], ["O", 0.4627, 0.0345, 0.0062], ["Sc", 0.6658, 0.1626, 0.8749], ["O", 0.8473, 0.5522, 0.4457], ["O", 0.3251, 0.2515, 0.3134], ["Sc", 0.4777, 0.9245, 0.8646]]}, "structure_after_r2scan": {"lattice_angstrom": [[11.191, -0.018, -0.163], [-0.018, 11.016, -0.069], [-0.163, -0.069, 11.412]], "sites_fractional": [["O", 0.5889, 0.3702, 0.3917], ["Sc", 0.3683, 0.1832, 0.9545], ["O", 0.8872, 0.4974, 0.0086], ["O", 0.4881, 0.803, 0.1204], ["N", 0.2955, 0.1014, 0.5468], ["O", 0.5239, 0.2773, 0.9227], ["Sc", 0.9102, 0.5936, 0.8542], ["Sc", 0.7143, 0.4948, 0.3259], ["Sc", 0.5002, 0.7797, 0.5526], ["Sc", 0.1971, 0.2439, 0.1755], ["Sc", 0.2234, 0.2175, 0.6866], ["Nd", 0.9935, 0.4906, 0.5905], ["Sc", 0.524, 0.3945, 0.0715], ["N", 0.1438, 0.396, 0.2876], ["O", 0.9986, 0.7688, 0.8926], ["O", 0.5374, 0.1111, 0.4477], ["Sc", 0.1262, 0.6852, 0.9944], ["O", 0.6811, 0.4321, 0.1509], ["O", 0.3095, 0.6816, 0.2943], ["Sc", 0.9367, 0.0252, 0.1569], ["O", 0.2631, 0.9387, 0.2829], ["O", 0.3407, 0.3383, 0.0733], ["Sc", 0.2346, 0.4355, 0.943], ["Nd", 0.1082, 0.9671, 0.42], ["O", 0.935, 0.0739, 0.4502], ["O", 0.8796, 0.4398, 0.7573], ["O", 0.6034, 0.617, 0.4478], ["Sc", 0.7688, 0.6828, 0.5405], ["N", 0.71, 0.6563, 0.2259], ["Sc", 0.4689, 0.3804, 0.7781], ["Sc", 0.7017, 0.9241, 0.7107], ["Sc", 0.4347, 0.6533, 0.0132], ["O", 0.7271, 0.0516, 0.6004], ["Sc", 0.7553, 0.2678, 0.1604], ["O", 0.3553, 0.526, 0.8388], ["O", 0.8115, 0.8815, 0.106], ["O", 0.6061, 0.4809, 0.688], ["O", 0.7907, 0.2181, 0.0034], ["Sc", 0.6071, 0.6359, 0.8061], ["O", 0.299, 0.3012, 0.83], ["Sc", 0.299, 0.6574, 0.7378], ["N", 0.6637, 0.9766, 0.883], ["Sc", 0.7437, 0.3396, 0.6698], ["Sc", 0.2537, 0.6719, 0.4698], ["O", 0.5877, 0.2382, 0.7166], ["O", 0.0519, 0.6471, 0.1527], ["Sc", 0.5072, 0.216, 0.305], ["O", 0.0982, 0.345, 0.0466], ["Nd", 0.949, 0.2989, 0.9036], ["O", 0.1539, 0.6349, 0.623], ["O", 0.9624, 0.0202, 0.9834], ["Nd", 0.9299, 0.0929, 0.6497], ["O", 0.4783, 0.0302, 0.241], ["O", 0.1025, 0.7481, 0.3962], ["Sc", 0.2692, 0.326, 0.446], ["N", 0.3264, 0.8391, 0.5117], ["O", 0.0797, 0.1727, 0.7848], ["O", 0.3436, 0.4886, 0.4194], ["O", 0.877, 0.3831, 0.2515], ["O", 0.4114, 0.628, 0.6053], ["O", 0.5805, 0.2223, 0.148], ["Sc", 0.0368, 0.7896, 0.706], ["O", 0.6523, 0.7528, 0.662], ["O", 0.0955, 0.5416, 0.876], ["O", 0.2161, 0.8362, 0.0562], ["O", 0.7608, 0.6909, 0.8993], ["O", 0.0592, 0.1435, 0.2395], ["Sc", 0.541, 0.7048, 0.2707], ["Sc", 0.1716, 0.7805, 0.2327], ["Sc", 0.2807, 0.9468, 0.6484], ["Sc", 0.3492, 0.9564, 0.1295], ["O", 0.3967, 0.3298, 0.6039], ["O", 0.0916, 0.9426, 0.6266], ["Nd", 0.7248, 0.0031, 0.4132], ["Sc", 0.0159, 0.4601, 0.1604], ["O", 0.8591, 0.3147, 0.5471], ["Nd", 0.6291, 0.9858, 0.1068], ["O", 0.214, 0.8149, 0.7874], ["Nd", 0.8976, 0.7344, 0.287], ["O", 0.4621, 0.7491, 0.8506], ["O", 0.0191, 0.8955, 0.2416], ["O", 0.4959, 0.9502, 0.6675], ["Nd", 0.1425, 0.9865, 0.9076], ["Sc", 0.727, 0.5805, 0.0561], ["O", 0.9061, 0.6629, 0.6711], ["Sc", 0.8473, 0.8779, 0.9313], ["O", 0.8808, 0.9118, 0.7487], ["N", 0.57, 0.5395, 0.9561], ["Sc", 0.402, 0.9769, 0.3979], ["O", 0.1258, 0.3144, 0.5554], ["O", 0.3225, 0.0593, 0.8028], ["O", 0.4713, 0.5468, 0.1791], ["O", 0.7836, 0.1008, 0.2373], ["Sc", 0.3069, 0.5107, 0.2362], ["O", 0.8181, 0.8226, 0.4527], ["O", 0.2677, 0.5813, 0.0551], ["O", 0.2427, 0.099, 0.0553], ["Sc", 0.48, 0.143, 0.6041], ["Sc", 0.5005, 0.4802, 0.5174], ["Nd", 0.98, 0.2678, 0.3828], ["O", 0.5485, 0.8549, 0.3982], ["O", 0.8112, 0.2094, 0.7748], ["O", 0.4532, 0.0222, 0.9966], ["Sc", 0.6712, 0.1708, 0.8717], ["O", 0.8579, 0.5624, 0.4381], ["O", 0.3337, 0.2357, 0.3078], ["Sc", 0.4759, 0.932, 0.8466]]}, "run_times": ["r²SCAN and HSE06 on the channel's crystal in our DFT code (8 atoms): 8 s on 16 vCPUs (Intel Xeon).", "melt, quench and vibrations of the glass with PET-MAD, 6 runs (107 atoms): 1,344 to 2,649 s each on 4 vCPUs (AMD EPYC, Intel Xeon).", "r²SCAN relaxation of the glass in our DFT code, 6 runs (107 atoms): 160 to 1,058 s each on 16 vCPUs (AMD EPYC, Intel Xeon).", "levels of the glass in our DFT code, once with HSE06 and twice with dielectric-dependent PBE0, 6 runs (107 atoms): 272 to 706 s each on 16 vCPUs (AMD EPYC, Intel Xeon).", "melt and quench of the insulator on the channel with PET-MAD, 10 runs (279 atoms): 768 to 2,705 s each on 16 vCPUs (AMD EPYC, Intel Xeon).", "r²SCAN relaxation of the stack in our DFT code, 10 runs (375 atoms): 224 to 622 s each on 16 vCPUs (AMD EPYC, Intel Xeon)."]}